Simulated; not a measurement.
{"formula": "InBr3", "space_group": "C2/m", "property": "effective masses", "method": {"name": "r²SCAN+rVV10 without spin–orbit coupling or phonons, as the bare bands' conductivity masses, averaged over each edge's carriers at 300 K", "program": "The DFT code and BoltzTraP2 26.3.1", "known_error": "In our tests against HSE06 with spin–orbit coupling, r²SCAN's mean masses were 8% off for the electrons of 12 semiconductors and 13% off for the holes of nine, which were mostly too light."}, "notes": ["The layers lie in the ab plane.", "A carrier's mass is the harmonic mean over directions.", "The distance to the next band is the least at one k-point, among the states within 0.1 eV of the edge.", "Spin–orbit coupling on its heavy atoms can change the masses markedly.", "Coordinates of k are in the reciprocal axes of the conventional cell.", "The remaining notes are on the crystal's structure and ground state.", "The gap of a halide in r²SCAN+rVV10 is typically 25 to 35% too narrow, by our tests."], "values": {"electron_mass_mₑ": 0.48, "electron_masses_by_direction_mₑ": {"at 20° from the normal to the ab plane": 0.42, "at 20° from a": 0.49, "along b": 0.53}, "electron_mass_within_layers_mₑ": 0.5, "electron_density_of_states_mass_mₑ": 0.46, "effective_density_of_conduction_states_at_300_K_per_cm3": 7.9e+18, "conduction_bottom_at": "Γ", "distance_to_the_next_conduction_band_eV": 0.46, "hole_mass_mₑ": 2.0, "hole_masses_by_direction_mₑ": {"at 4° from [101]": 1.1, "along b": 3.4, "at 3° from [10−1]": 4.6}, "hole_mass_within_layers_mₑ": 2.8, "hole_density_of_states_mass_mₑ": 2.5, "effective_density_of_valence_states_at_300_K_per_cm3": 1e+20, "valence_top_at": "zone-boundary point k = (0, 1, 0)", "distance_to_the_next_valence_band_eV": 0.04}, "structure": {"cell": {"a": 6.729, "b": 11.648, "c": 6.683, "beta": 109.16}, "sites": [["In", "4g", 0, 0.1665, 0], ["Br", "4i", 0.2321, 0, 0.2477], ["Br", "8j", 0.2474, 0.173, 0.7556]], "relaxed_in": "r²SCAN+rVV10", "starting_structure": "a measured one from the Crystallography Open Database"}, "ground_state": {"method": "r²SCAN+rVV10", "program": "dft", "energy_above_hull_meV_per_atom": 0, "magnetic_order": "none"}, "run_times": {"this_property": ["r²SCAN+rVV10 single point with band energies, 5 runs (8 atoms, 36 k-points): from 6 s (bands at 68 k-points) to 11 s (bands at 320 k-points) on 16 vCPUs (AMD EPYC), summing to 47 s.", "BoltzTraP2, band interpolation and Boltzmann transport (8 atoms, 7 bands, 589 irreducible k-points): 9 s on 4 vCPUs (AMD EPYC).", "Together these used 13 vCPU-minutes."]}}